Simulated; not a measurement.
{"formula": "Sn3TeSe8", "space_group": "R-3m", "property": "doping limits", "method": {"name": "r²SCAN+rVV10 supercells of the charged native defects, at one k-point, corrected for their size, and set against HSE06's band edges", "program": "VASP 6.6.1, with our DFT code for the band edges and the permittivity, and pydefect 0.10.1 for the correction", "known_error": "Where two crystals' limits differed by 0.75 eV or more, the one with the lower value had reached the higher measured carrier density in 26 of 26 p-type pairs, mostly against three oxides, and 36 of 47 n-type ones, and in wide gaps the limits can be too hopeful by 0.7 eV or more."}, "notes": ["A limit is the Fermi level at which the first of these native defects costs nothing, and says nothing of whether a dopant dissolves or is shallow."], "caution": "The crystal's structure or ground state is in some doubt; see the notes after the results.", "values": {"host_band_gap_eV": 0.3, "p_type_limit_above_valence_band_eV": -0.3, "n_type_limit_below_conduction_band_eV": -0.85, "growth_for_these_limits": "the best for each doping"}, "structure": {"cell": {"a": 7.705, "c": 18.905}, "sites": [["Sn", "9d", 0.5, 0, 0.5], ["Te", "3b", 0, 0, 0.5], ["Se", "6c", 0, 0, 0.2492], ["Se", "18h", 0.1618, 0.8382, 0.0815]], "relaxed_in": "r²SCAN+rVV10", "starting_structure": "a calculated one from the Alexandria database"}, "ground_state": {"method": "r²SCAN+rVV10", "program": "our DFT code", "energy_above_hull_meV_per_atom": 14, "magnetic_order": "none"}, "notes_on_the_results": {"notes": ["The limits are from vacancies of Sn, Te and Se; the vacancy of a whole TeSe₆ ion; interstitial Sn, Te and Se; the antisites Se on Sn, Te on Sn, Sn on Se and Sn on Te. Net charges are in brackets, with any spin. With its electrons paired, each is taken at its usual charges. Unpaired electrons are tried where one of those states has a level for them. A listed state needn't be the defect's stable one anywhere in the gap, and at a high charge may include carriers that the host traps beside it. No molecular ion was calculated as an interstitial. The supercell has 48 atoms, and its images lie 10.9 Å apart. There, at one mean-value k-point, away from Γ, VASP relaxed 45 defect structures with PBEsol, and then, with r²SCAN+rVV10, each defect's best at each charge that it held. A relaxation stops, often at its first step in the second functional, once it is predicted to gain under 4 meV more in the first or 8 meV in the second, and that gain is counted. One that runs out of steps may have up to 50 meV left. The size correction (after Kumagai and Oba) uses a static permittivity of 7 to 35 by axis, from our DFT code's perturbation theory with r²SCAN. That functional gives this crystal next to no gap, so the permittivity is a rough one, from a coarse k-mesh that avoids the points of high symmetry.", "Aligned by the mean electrostatic potential, HSE06's valence-band top lies 0.13 eV below r²SCAN+rVV10's, and its conduction-band bottom 0.17 eV above r²SCAN+rVV10's, whose gap is 0.01 eV with the supercell's settings. Since its bands meet or nearly do, r²SCAN+rVV10's edges needn't be the same states as HSE06's, so whatever rests on them is rough. Spin–orbit coupling is left out, and may narrow that gap by up to a few tenths of an eV. The chemical potentials are bounded by the crystal's competing phases, calculated in our DFT code with r²SCAN+rVV10 at 0 K. Any lower form of its own formula is ignored. These energies put the crystal 14 meV per atom above its competing phases of other formulas, which is within the functional's error, so it is taken as level with them, which narrows the chemical potentials' range or fixes them.", "p-type limit: −0.30 eV, counted from the valence-band top into the gap, and so inside the band. Only with the Fermi level there would interstitial Sn (2+) cost nothing. This is with chemical potentials, counted from the elements at 0 K, of −1.33 eV for Sn, −0.04 eV for Te and 0.00 eV for Se, in equilibrium with elemental Se, solid SnSe₂ from the Materials Project and solid TeSe₂ from the Materials Project.", "In that growth, with the Fermi level at the valence-band top, the formation energies, in the order in which the donors would pin it, are 0.60 eV for interstitial Sn (2+), 1.33 eV for interstitial Te (4+), 0.69 eV for the Se vacancy (2+), 1.25 eV for interstitial Te (3+, spin 1/2) and 3.88 eV for the TeSe₆ vacancy (8+). Where a defect costs more at a greater charge, by these energies it never takes that charge with the Fermi level in the gap. Interstitial Sn (2+) has 6 Se at 2.77 Å.", "n-type limit: −0.85 eV, counted from the conduction-band bottom into the gap, and so inside the band. Only with the Fermi level there would the Sn vacancy (4−) cost nothing. This is with chemical potentials, counted from the elements at 0 K, of −1.29 eV for Sn, 0.00 eV for Te and −0.02 eV for Se, in equilibrium with elemental Te, solid SnSe₂ from the Materials Project and solid TeSe₂ from the Materials Project.", "In that growth, with the Fermi level at the conduction-band bottom, the formation energies, in the order in which the acceptors would pin it, are 3.39 eV for the Sn vacancy (4−), 4.10 eV for the Te vacancy (4−), 3.10 eV for the Sn vacancy (3−, spin 1/2), 2.23 eV for the Se vacancy (2−), 3.66 eV for the Te vacancy (3−, spin 1/2), 3.32 eV for Sn on Se (2−), 3.82 eV for the Te vacancy (2−) and 2.92 eV for Sn on Se (−, spin 1/2). Where a defect costs more at a greater charge, by these energies it never takes that charge with the Fermi level in the gap. Around the Sn vacancy (4−), its 6 nearest Se (at first 2.72 Å away) move by up to 0.3 Å outwards and 0.2 Å inwards.", "Interstitial Te (6+), interstitial Te (5+), interstitial Sn (4+), interstitial Sn (3+), Se on Sn (2+), Se on Sn (+), Te on Sn (2+) and Te on Sn (+) are left out, since each doesn't hold that charge here, and takes electrons from the valence band or from distant atoms. The Se vacancy (−), interstitial Se (2−), interstitial Se (−), Sn on Te (2−) and Sn on Te (−) are left out, since each doesn't hold that charge here, and gives electrons to the conduction band or to distant atoms. Whether a defect holds a charge was tested only in PBEsol or r²SCAN, so a state that is left out might be held with the Fermi level between r²SCAN's band edge and HSE06's. Both limits lie beyond r²SCAN's own band edges, so such a state could pin the Fermi level sooner. A hole or an electron in a wide orbital that is made of a band's own states is taken to move with that band's edge from r²SCAN to HSE06. The formation energies above include that change, which is 0.26 eV for the Te vacancy (2−), 0.34 eV for Sn on Se (2−) and 0.34 eV for Sn on Se (−, spin 1/2). Far inside a band, a charge state that wasn't calculated can form first. So may one that the defect doesn't hold at the band's edge. Such a limit can therefore be too hopeful, by up to about 1 eV.", "The remaining notes are on the crystal's structure and ground state.", "The crystal's relaxation began in space group C2/m with 12 atoms in the primitive cell, and ended within 0.03 Å of the higher symmetry of space group R-3m.", "The ground state's bands, in r²SCAN+rVV10, touch or overlap only slightly, and that functional can close a real gap."]}, "run_times": {"this_property": ["Our DFT code, r²SCAN single point, 2 runs (12 atoms): 13 s (3×3×3 k-mesh) and 33 s (5×5×5 k-mesh) on 4 vCPUs (Intel Xeon).", "Our DFT code, r²SCAN single point (12 atoms, 300 k-points): 24 s on 16 vCPUs (Intel Xeon).", "Our DFT code, r²SCAN single point with band energies, 3 runs (12 atoms, 5×5×5 k-mesh): from 11 s (bands at 30 k-points) to 26 s (bands at 240 k-points) on 16 vCPUs (Intel Xeon), summing to 50 s.", "Our DFT code, r²SCAN single point with band energies (12 atoms, 4×4×4 k-mesh, bands at 4 k-points): 20 s on 4 vCPUs (Intel Xeon).", "Our DFT code, HSE06 single point with band energies (12 atoms, 48 k-points, bands at 2 k-points): 3.5 min on 16 vCPUs (Intel Xeon).", "Our DFT code, r²SCAN DFPT permittivity and Born charges with their ground state (12 atoms, 3×3×3 k-mesh): 4.4 min on 16 vCPUs (Intel Xeon).", "Our DFT code, r²SCAN DFPT Γ-point phonons with their ground state (12 atoms, 3×3×3 k-mesh): 14 min on 16 vCPUs (Intel Xeon).", "pydefect, finite-size charge corrections, 60 runs: 2 to 4 s each on 4 vCPUs, summing to 2.5 min.", "Its runs, timed or not, include those on the perfect crystal, and any on an element, but not those behind its hull of competing phases."]}}